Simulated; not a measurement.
{"fragment": "Ni(CH2CHCH2)Cp", "formula": "NiC8H10", "covered_by": "I*, 5 in the cell, or 4.3 a nm²", "abbreviations": {"Cp": "cyclopentadienyl, C5H5"}, "face": "NiSi(111)", "about": "Part of a network of reactions for the thermal atomic layer deposition of NiSi on itself. The slab was cut from the crystal at rev-vdW-DF2's lattice (a = 5.156, b = 3.364, c = 5.600 Å), and is 8.2 Å thick, with its lowest 57% of atoms held and Ni and Si outermost. In rev-vdW-DF2 it had the lowest surface energy, by only 1 to 3%, of 39 endings of 9 low-index faces that aren't polar, each in its smallest cell, at chemical potentials midway between those of the film's equilibria with its two neighbouring solids. In rev-vdW-DF2's tests of this slab with Cl, CO and an adatom, a finer k-mesh than the energies' moved an energy of adsorption by up to 0.01 eV (0.8%), a wider cell (where the site was the same) by 0.009 eV (0.7%), and more held layers by 0.03 eV (2.3%), where the percentages are of those energies' mean size.", "method": "Plane-wave PAW DFT in our DFT code. rev-vdW-DF2 made the structures and vibrations, from starts that learned potentials proposed, and r²SCAN+rVV10, optB88-vdW and RPBE are single points on those structures. optB88-vdW is close kin to rev-vdW-DF2, so their agreement shows little. RPBE has no dispersion, so it binds large fragments too weakly, to the slab and to each other. A star marks what is adsorbed. Energies are electronic, with no zero-point energy unless they say so. PET-MAD ran with D3 dispersion. The slab is Ni42Si48, with its lowest 51 atoms held, in a cell of 1.16 nm² by 27.5 Å, with a dipole correction. Its k-mesh is 2×2 shifted for structures and 3×3 shifted for energies, which are extrapolated from a Gaussian smearing of 0.2 eV. Each energy had a search for lower electronic states. rev-vdW-DF2's also tested for a magnet, and the other methods have spin only where it found one. In a bond or a structure the slab's atoms are marked (s) and the layer's (l), and z is from the slab's highest atom under the layer alone. Atoms count as bonded within 1.22 times the sum of their covalent radii plus 0.1 Å, and hollows of different stacking aren't told apart. Wavenumbers are with the slab held still, so by the reduced mass the stretch of a bond to one of its atoms is too low, by up to about half where that atom is much the lighter. The layer is held still too, so the stretch of a heavy atom's bond to one of its light atoms can be several times too low. The layer's copies are spectators, and whatever the equation names is added to them. Every structure has that same count, which stay whole on the slab but are arranged anew, and its energy is taken against the layer alone, as its own search arranged it, which needn't be the lowest way. What is added can squeeze the spectators into the rest of a small cell, which can cost more than on a wide face at this coverage. Only a metal atom that is added, bare or in a complex, may bond to spectators, and not if one of its ligands is their like. Any other bond to one counts as another species, and so as another step. Whether such a layer would form, or last at a process's temperature, isn't tested here.", "the_layer_alone_in_rev-vdW-DF2": {"copies_by_their_bonds": {"I to 1 Ni and 1 Si": 3, "I to 1 Si": 2}}, "known_errors": ["Against 9 binding energies of H, O and small molecules on Ru, Rh and Ir, derived from measurements, the mean absolute error was 0.33 eV (29% of the mean size) in rev-vdW-DF2, 0.49 (43%) in r²SCAN+rVV10, 0.33 (29%) in optB88-vdW and 0.29 (25%) in RPBE. In rev-vdW-DF2, all of them were too strong. RPBE's error is mostly that of NH₃ and two alkanes, which it binds too weakly or not at all. In rev-vdW-DF2, 7 differences between them of over 0.2 eV (0.61 on average) were 25% off, and 100% had the right sign. So rev-vdW-DF2 missed our pass mark (0.2 eV and 25%, with differences under 50% off and 85% right in sign). Trends between faces are barely tested. No measured case had a halogen, a precursor or a large ligand, or was on Mo or a compound.", "In all 26 whole reactions that were checked against tabulated enthalpies (of metal halides, carbonyls and RuO₄), all four methods put the way from the gaseous precursor to the film too far uphill, by a mean 1.6 to 1.9 eV a molecule (47% to 57% of the mean size). Their spread doesn't show this error, and how it's shared among the steps is unknown.", "That check is of clean faces. Among spectators only two values were checked, water's binding among O on Ru and CO's barrier to burning among O on Rh (with 0.44 of a layer, against the measured 0.5), and the mean absolute error was 0.18 eV (20% of the mean size) in rev-vdW-DF2, 0.33 (37%) in r²SCAN+rVV10, 0.18 (21%) in optB88-vdW and 0.27 (30%) in RPBE. These are too few for a pass.", "A lower arrangement may exist. A fragment that is no step's reactant has seldom had such a start.", "Of 161 random states and tops on covered faces, a search twice as long from another seed found one lower by over 0.1 eV for 29 (18%), by 1.12 eV at most, and only a higher one for 25. It found one for 1 of the 2 that had none.", "In 14 random cases with no spin in the narrower cells, VASP's r²SCAN+rVV10 gave the saddles' heights over their two ends within 0.008 eV of this program's on average (1.0% of their mean size), and 0.04 eV at worst."], "search": "The learned potential PET-MAD relaxed 56 starts, and then 32 changes to the lowest. The starts brought the free molecule down onto the layer or into a hole in it, or took its poses from the clean face, so a lower form may lie behind a barrier. One more had DFT's state on the clean face, held while the spectators settled. Another learned potential relaxed the lowest again. DFT relaxed 7 of the proposed structures.", "reaction": "Ni(CH2CHCH2)Cp(g) → Ni(CH2CHCH2)(Cp)*", "its_energy_eV": {"covered": {"rev-vdW-DF2": -0.85, "r²SCAN+rVV10": -0.99, "optB88-vdW": -1.03, "RPBE": 0.77, "range": "1.80 eV, 198% of their mean size (0.18 eV without RPBE)", "signs": "differ, but only by RPBE's"}, "clean": {"rev-vdW-DF2": -1.93, "r²SCAN+rVV10": -2.15, "optB88-vdW": -2.04, "RPBE": -0.57}}, "rise_from_the_clean_face_eV": {"rev-vdW-DF2": 1.08, "r²SCAN+rVV10": 1.16, "optB88-vdW": 1.01, "RPBE": 1.34, "range": "0.33 eV, 29% of their mean size (0.15 eV without RPBE)", "signs": "agree"}, "in_rev-vdW-DF2": {"bonded": "C to 1 Si; Ni to a spectator's I", "bonded_on_the_clean_face": "Ni to 1 Si; C to 1 Si", "bonds_to_the_slab_Å": {"C2–Si(s)": [1.91]}, "own_bonds_Å": {"Ni1–C5": 2.04, "C2–C5": 1.5, "Ni1–C7": 2.01, "C5–C7": 1.4, "Ni1–C10": 2.12, "Ni1–C12": 2.11, "C10–C12": 1.46, "Ni1–C14": 2.16, "C12–C14": 1.41, "Ni1–C16": 2.08, "C14–C16": 1.43, "Ni1–C18": 2.12, "C10–C18": 1.4, "C16–C18": 1.45}, "bader_charge_e": -0.3, "bader_charges_e": {"Ni1": 0.54, "C2": -0.66, "C5": -0.08, "C7": -0.12, "C10": -0.1, "C12": -0.11, "C14": -0.08, "C16": -0.11, "C18": -0.09}, "work_function_eV": {"the_layer_alone": 4.87, "with_it": 4.0}, "to_the_nearest_spectators_Å": ["Ni1–I(l) 2.51", "H3–I(l) 2.57", "H13–I(l) 3.21"], "structure_Å": "Ni1 0.00 0.00 3.67; C2 0.91 2.24 1.93; H3 0.98 3.33 2.13; H4 1.85 1.82 2.33; C5 -0.32 1.70 2.60; H6 -1.16 1.52 1.91; C7 -0.69 1.87 3.94; H8 -1.74 1.82 4.23; H9 -0.03 2.41 4.63; C10 0.46 -1.55 5.05; H11 -0.28 -2.21 5.48; C12 1.15 -1.77 3.79; H13 1.01 -2.63 3.13; C14 2.04 -0.69 3.56; H15 2.71 -0.57 2.71; C16 1.83 0.24 4.62; H17 2.33 1.21 4.72; C18 0.89 -0.32 5.56; H19 0.55 0.15 6.48; Si(s) 1.03 2.06 0.04; I(l) -1.80 -1.15 2.35; I(l) 0.14 5.76 2.15; I(l) -0.53 -5.30 2.27"}, "notes": ["Ni(CH2CHCH2)(Cp)* is bound differently on the clean face (Ni to 1 Si; C to 1 Si), so the two faces' values are of unlike states."], "run_times": ["a search for a fragment's layers with the learned potential PET-MAD (102 atoms): 2,554 s on 16 vCPUs (AMD EPYC).", "anneals by molecular dynamics, and relaxations with a learned potential, and not DFT (95 atoms): 76 s on one shared H100.", "relaxations with a learned potential, and not DFT, 2 runs (95 to 114 atoms): 1 to 4 s each on one shared H100.", "rev-vdW-DF2 relaxation of a slab in our DFT code, 12 runs (95 to 114 atoms): 68 to 630 s each on 16 vCPUs (AMD EPYC, Intel Xeon).", "rev-vdW-DF2 single point on a slab in our DFT code, with a search for lower electronic states, 4 runs (95 to 114 atoms): 62 to 399 s each on 16 vCPUs (AMD EPYC, Intel Xeon).", "a search for a fragment's poses with the learned potential PET-MAD (109 atoms): 1,691 s on 16 vCPUs (AMD EPYC).", "a search for a fragment's poses among spectators with the learned potential PET-MAD (114 atoms): 358 s on 16 vCPUs (AMD EPYC).", "a search for spectators' places around a held fragment with the learned potential PET-MAD (114 atoms): 135 s on 16 vCPUs (AMD EPYC).", "r²SCAN+rVV10 single point on a slab in our DFT code, with a search for lower electronic states, 2 runs (95 to 114 atoms): 143 to 352 s each on 16 vCPUs (AMD EPYC, Intel Xeon).", "optB88-vdW single point on a slab in our DFT code, with a search for lower electronic states, 2 runs (95 to 114 atoms): 87 to 193 s each on 16 vCPUs (AMD EPYC, Intel Xeon).", "RPBE single point on a slab in our DFT code, with a search for lower electronic states, 2 runs (95 to 114 atoms): 150 to 214 s each on 16 vCPUs (Intel Xeon).", "rev-vdW-DF2 force constants of an adsorbate by finite differences in our DFT code, 4 runs (114 atoms): 412 to 1,647 s each on 16 vCPUs (AMD EPYC, Intel Xeon)."]}